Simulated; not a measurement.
{"formula": "Rb6AuCl4", "space_group": "Cmcm", "property": "Bader charges", "method": {"name": "r²SCAN+rVV10, with Bader's analysis of the density", "program": "our DFT code", "known_error": "In our tests on over 100 crystals, our DFT code's and VASP's mean charges of an element differed by 0.01 e in the median, and by about 0.3 e at most, in perchlorates, where our DFT code's match a calculation with all the electrons."}, "notes": ["Sites are numbered by element in the order of the structure's list, and are given only where an element's atoms differ by 0.05 e or more.", "A Bader charge is not an oxidation state: in a salt it's usually smaller, and in an alloy it also counts how the atoms share the space.", "Our own script averages the atoms' charges, and gives any maximum of the density on a bond between two like atoms of a non-metal or metalloid to those atoms.", "The values leave out spin–orbit coupling.", "The remaining notes are on the crystal's structure and ground state.", "Without a U, r²SCAN+rVV10 can turn an insulating oxide or halide with moments into a metal."], "caution": "Some of these results are doubtful; see the notes after them.", "values": {"mean_charges_e": null}, "structure": {"cell": {"a": 4.574, "b": 15.489, "c": 23.949}, "sites": [["Rb", "4a", 0, 0, 0], ["Rb", "4c", 0, 0.1724, 0.25], ["Rb", "8f", 0, 0.2726, 0.585], ["Rb", "8f", 0, 0.4487, 0.1621], ["Au", "4c", 0, 0.8389, 0.25], ["Cl", "8f", 0, 0.0901, 0.1233], ["Cl", "8f", 0, 0.3612, 0.0394]], "relaxed_in": "r²SCAN+rVV10", "starting_structure": "a calculated one from the Alexandria database"}, "ground_state": {"method": "r²SCAN+rVV10", "program": "our DFT code", "energy_above_hull_meV_per_atom": 62, "magnetic_order": "ferromagnetic", "kind_of_order_is_decided_in_this_method": false}, "notes_on_the_results": {"notes": ["A run for this analysis departs from the ground state's: a moment differs by 0.39 μB. So one of the two isn't converged, or they are in different states. For that reason its figures, which follow, don't count as the crystal's values.", "Bader charges, in e, as each element's mean: Rb +0.78, Au −1.17 and Cl −0.88.", "Where an element's atoms differ, their charges by site are: Rb1 +0.85, Rb2 +0.66, Rb3 +0.82 and Rb4 +0.76.", "The atoms' regions have mean volumes, in Å³, of: Rb 32.8, Au 62.2 and Cl 40.8.", "The remaining notes are on the crystal's structure and ground state.", "The magnetic order is undecided, since a rougher run with opposed spins, which are slight within the atomic spheres, ended near or below parallel spins and wasn't followed up. DFT often gives a metal weak moments that the real one lacks, so this one's may not be real.", "The ground state's Fermi level lies about 0.7 eV above a gap of about 2.6 eV, with 2 electrons between them for every 22 atoms."]}, "run_times": {"this_property": ["Our DFT code, r²SCAN+rVV10 single point with Bader charges (22 atoms, 225 k-points, spin-polarised): 3.3 min on 16 vCPUs (AMD EPYC)."]}}